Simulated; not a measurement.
{"formula": "CsAsSe2", "space_group": "Pbca", "property": "point defect", "of": {"defect": "Ni on As's site"}, "method": {"name": "HSE06 supercell at one k-point, with the atoms held where r²SCAN+rVV10 left them after a search in PBEsol, and corrected for its size", "program": "VASP 6.6.1, with our DFT code for the band gap and the permittivities, and pydefect 0.10.1 for the correction", "known_error": "Twelve levels of V to Ni in five semiconductors, none an oxide or halide, lay 0.2 eV too near the valence band on average and up to 0.75."}, "notes": ["Charges from +3 to −3 were calculated, in a supercell of 64 atoms whose images lie 11.8 Å apart. There, at one mean-value k-point, away from Γ, VASP relaxed 39 defect structures with PBEsol, and then, with r²SCAN+rVV10, the best at each charge that the defect held. A relaxation stops, often at its first step in the second functional, once it is predicted to gain under 4 meV more in the first or 8 meV in the second, and that gain is counted. One that runs out of steps may have up to 50 meV left. The size correction (after Kumagai and Oba) uses a static permittivity of 6.9 to 9.1 by axis.", "VASP then ran HSE06 on four of the defect's structures and on the perfect cell, with the atoms held. Those are the states that were stable in r²SCAN or might become so, with any other spin that lay lowest in PBEsol but that neither of the two could hold, and the hybrid hasn't tested any other charge. The valence-band top is the perfect cell's highest level, moved by r²SCAN's step from its k-point to the true top, and the gap of 2.0 eV is HSE06's by our DFT code.", "Only the nearest neighbours are listed, so longer bonds may be left out.", "The remaining notes are on the crystal's structure and ground state.", "A real form can lie above another if it is made at high pressure or temperature. DFT can also misrank two forms, as r²SCAN puts rutile above anatase, and hcp Co above bcc.", "The gap in r²SCAN+rVV10 is typically 20 to 30% too narrow, by our tests."], "caution": "Some of these results are doubtful; see the notes after them.", "values": {"host_band_gap_eV": 2.0, "stable_charges": [1, 0, -1], "transition_levels": [{"charges": "+1/0", "above_valence_band_eV": 0.01, "below_conduction_band_eV": 1.99}, {"charges": "0/-1", "above_valence_band_eV": 0.28, "below_conduction_band_eV": 1.73}]}, "structure": {"cell": {"a": 6.806, "b": 9.651, "c": 16.533}, "sites": [["Cs", "8c", 0.1352, 0.1953, 0.0767], ["As", "8c", 0.2379, 0.0294, 0.2847], ["Se", "8c", 0.0155, 0.6323, 0.7153], ["Se", "8c", 0.1353, 0.029, 0.4184]], "relaxed_in": "r²SCAN+rVV10", "starting_structure": "a measured one from the Crystallography Open Database"}, "ground_state": {"method": "r²SCAN+rVV10", "program": "our DFT code", "energy_above_hull_meV_per_atom": 7, "magnetic_order": "none"}, "notes_on_the_results": {"notes": ["As the Fermi level rises through the gap, the defect's charge goes from +1 to 0, then −1. (+1/0) lies 0.01 eV above the valence-band top and 1.99 eV below the conduction-band bottom. (0/−1) lies 0.28 eV above the valence-band top and 1.73 eV below the conduction-band bottom.", "Counting from the valence-band top, the study from r²SCAN+rVV10's energies, in the same gap, has (0/−1) at 0.53 eV; (−1/−2) at 1.88 eV.", "At a charge of −1, with two unpaired electrons and 82% of the atoms' spin on one Ni, it has 3 Se at 2.24 to 2.35 Å, where As had 3 Se at 2.32 to 2.46 Å, and lies 0.6 Å off the site. At a charge of 0, with three unpaired electrons and 59% of the atoms' spin on one Ni, it has 3 Se at 2.18 to 2.30 Å, where As had 3 Se at 2.32 to 2.46 Å, and lies 0.8 Å off the site. At a charge of +1, with two unpaired electrons and 78% of the atoms' spin on one Ni, it has 4 Se at 2.27 to 2.51 Å, where As had 3 Se at 2.32 to 2.46 Å, and lies 0.6 Å off the site, and 2 Se atoms have moved 0.7 to 0.8 Å towards the defect's site, and two Se have formed a bond of 2.86 Å.", "At a charge of −2, HSE06 leaves a force of 0.8 eV/Å, net of any in the perfect cell, on an atom of a localised state that misses being stable by 0.08 eV, so that state might gain up to some tenths of an eV by relaxing.", "At a charge of 0, −1, −2 and −3 at least one starting structure didn't settle, or rearranged the whole cell, and is left out. Where Ni has a partly filled d or f shell, its levels are less sure, since its structures and spins come from semilocal functionals, and a hybrid too can misplace such a shell.", "In r²SCAN another spin lay about as low at a charge of 0. The hybrid may not have been run with that spin, so such a charge may be more stable than it seems here.", "The level (+1/0) lies so near the valence-band top that the charge +1 may not be stable.", "The remaining notes are on the crystal's structure and ground state.", "The crystal lies 7 meV per atom above another structure of this formula, a measured one (COD 2208447) in space group P2_1/c."]}, "run_times": {"this_property": ["Our DFT code, r²SCAN single point (32 atoms, 12 k-points): 24 s on 4 vCPUs (AMD EPYC).", "Our DFT code, r²SCAN single point (32 atoms, 40 k-points): 21 s on 16 vCPUs (AMD EPYC).", "Our DFT code, r²SCAN single point with band energies, 3 runs (32 atoms): from 23 s (12 k-points, bands at 18 k-points) to 31 s (12 k-points, bands at 39 k-points) on 16 vCPUs, summing to 80 s.", "Our DFT code, HSE06 single point with band energies (32 atoms, 6 k-points, bands at 2 k-points): 4.2 min on 32 vCPUs (Intel Xeon).", "Our DFT code, r²SCAN DFPT Γ-point phonons, permittivity and Born charges with their ground state (32 atoms, 18 k-points, further k-points of its own for the field's response): 8.1 min on 16 vCPUs (Intel Xeon).", "pydefect, finite-size charge corrections, 46 runs: 1 to 4 s each on 4 vCPUs (AMD EPYC), summing to 1.9 min.", "Its runs, timed or not, include those on the perfect crystal, and the semilocal search for the defect's structures."]}}